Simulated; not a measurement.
{"formula": "Pd3Si", "space_group": "C2/m", "property": "plasma frequency and Fermi velocity", "method": {"name": "r²SCAN", "program": "The DFT code and BoltzTraP2 26.3.1", "known_error": "In our tests on 28 metals, its plasma frequencies missed the measured ones by 13% in the median and were mostly too high, most of all in the magnets Fe and FeSn, at 1.7 and 2.6 times the measured."}, "notes": ["BoltzTraP2 interpolated the bands from 10422 irreducible k-points. The sums over the Fermi surface are at 300 K, without spin–orbit coupling. The plasma frequency is Drude's, unscreened. All electrons are taken to have one mean free path λ, which isn't calculated. Correlations that make electrons heavier are left out."], "caution": "The crystal's structure or ground state is in some doubt; see the notes after the results.", "values": {"plasma_frequency_eV": 2.31, "rms_fermi_velocity_1e5_m_per_s": 4.55, "resistivity_times_mean_free_path_1e-16_ohm_m2": 44.8, "lowest_plasma_frequency_eV": 2.09, "highest_plasma_frequency_eV": 2.49, "resistivity_times_mean_free_path_along_best_axis_1e-16_ohm_m2": 41.0, "resistivity_times_mean_free_path_along_worst_axis_1e-16_ohm_m2": 51.7}, "structure": {"cell": {"a": 7.687, "b": 7.742, "c": 5.401, "beta": 133.98}, "sites": [["Pd", "4g", 0, 0.1842, 0], ["Pd", "4h", 0, 0.2759, 0.5], ["Pd", "4i", 0.2867, 0, 0.6348], ["Si", "4i", 0.2787, 0, 0.0586]], "relaxed_in": "r²SCAN", "starting_structure": "a calculated one from the Alexandria database"}, "ground_state": {"method": "r²SCAN", "program": "dft", "energy_above_hull_meV_per_atom": 72, "magnetic_order": "none"}, "notes_on_the_results": {"notes": ["The plasma frequency is 2.49 eV at 6° from c, 2.32 along b and 2.09 at 6° from the normal to the bc plane, with a root mean square of 2.31. On their own k-mesh, these sums have 0.14 states per eV and atom at the Fermi level.", "The resistivity times λ is 41.0 × 10⁻¹⁶ Ω m² at 8° from c, 43.0 along b and 51.7 at 8° from the normal to the bc plane, with a harmonic mean of 44.8.", "The remaining notes are on the crystal's structure and ground state.", "The crystal lies 72 meV per atom above another structure of this formula, one from the Materials Project in space group Pnma."]}, "run_times": {"this_property": ["r²SCAN single point with band energies, 18 runs (8 atoms, 392 k-points): from 12 s (bands at 205 k-points) to 27 s (bands at 320 k-points) on 16 vCPUs (AMD EPYC), summing to 5.4 min.", "BoltzTraP2, band interpolation and Boltzmann transport, 3 runs (8 atoms, 4 bands): from 4 s (205 irreducible k-points) to 9 s (1,305 irreducible k-points) on 4 vCPUs (AMD EPYC), summing to 18 s.", "BoltzTraP2, band interpolation and Boltzmann transport, 2 runs (8 atoms, 4 bands): 42 s (3,757 irreducible k-points) and 6.8 min (10,422 irreducible k-points) on 32 vCPUs (AMD EPYC).", "Together these used 5.5 vCPU-hours."]}}